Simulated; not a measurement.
{"material": "amorphous Si₀.₅Y₀.₅O₁.₅N₀.₁₇ on GaN", "family": "amorphous insulators on GaN and silicon carbide", "design": {"channel": "GaN", "host": "Si", "guest": "Y", "share": 0.5, "nitrogen": 0.1}, "what": "band alignment of amorphous Si₀.₅Y₀.₅O₁.₅N₀.₁₇ on GaN(0001)", "method": "The line-up is the mean of 10 stacks in r²SCAN, and the insulator's edges are the median of 6 vibrating cells in dielectric-dependent PBE0. All were quenched with the learned potential PET-MAD. The channel's edges are HSE06's, with spin–orbit coupling. The code is our DFT code, but for the channel's lattice and spin–orbit shift and the permittivity, which are VASP's. The interfaces are abrupt, with no interlayer. A stack has a gap if r²SCAN gives it over 0.3 eV at its one k-point. The others are averaged in, and the barriers are unsound if they are the majority. The optical permittivity is from r²SCAN in VASP.", "check_against_measurements": {"summary": "Barriers for holes were compared with 18 photoemission values from three groups, mostly of simple oxides on GaN. A change of insulator within one group's values was 0.63 eV off, against 1.03 eV for predicting no change, but among the metal oxides alone it was hardly better than predicting no change. Barriers for electrons failed the same check (1.6 eV off, no better than no change), and oxynitrides, the interface's own dipole and the other properties are unchecked.", "properties": {"barrier for holes": {"bar": "missed, with an error in a change of 0.63 eV, where 0.5 was allowed and predicting no change gives 1.03", "least_change_taken_as_resolved": "0.65 eV"}}, "failed": {"barrier for electrons": "an error in a change of 1.63 eV, against a bar of 0.50 and 1.60 for predicting no change"}}, "known_limit": "Against 12 measured cases on GaN and SiC, ten of this method's conduction edges were within about 0.8 eV, as often high as low. MgO's was about 3 eV too low, and that of an oxide of Al and Ti 1.5 eV too high. So a change in the barrier for electrons between insulators was no better than predicting none.", "caveats": ["By our own rule, a cell is partly crystallised if its cations' strongest Bragg peak is over half a perfect crystal's. Glassy ones have 0.15 to 0.4 of it, and some lie between.", "The hybrid's gaps of these glasses can miss those of real films by about 2 eV either way. Silica's is 9.9 eV against a measured 8.9 (Afanas'ev and Stesmans, 2000), and MgO's barriers on GaN are 2.3 eV for holes and 0.1 for electrons, against a measured 1.2 and 2.8 (Supardan and colleagues, 2019)."], "against_photoemission": "This very pair wasn't compared. In the check's SiO₂ on GaN, the barrier for holes is within 0.1 eV of the median of 2 series of measurements (whose values span 1.2 eV). Nitrogen moves the valence edge, and this design may miss by another amount.", "percent_of_stacks_with_a_gap": 100.0, "channel_gap_ev": 3.154, "values": {"electron_barrier_ev": 2.717, "hole_barrier_ev": 0.633, "insulator_gap_ev": 6.504, "density_g_cm3": 3.872, "optical_permittivity": 3.177}, "standard_errors_of_sampling": {"electron_barrier_ev": 0.14, "hole_barrier_ev": 0.156, "insulator_gap_ev": 0.056, "density_g_cm3": 0.032, "optical_permittivity": 0.014}, "partly_crystallised_but_counted_with_the_rest": {"stacks": "0 of 10", "cells_of_the_glass": "0 of 6"}, "definitions": "The barrier for holes is the channel's valence edge less the insulator's, and that for electrons is the insulator's conduction edge less the channel's. By our own rule, the glass's valence edge passes over one filled level for every 20 anions, which in oxides usually puts it 0.2 to 0.7 eV under the highest, and with nitrogen can put it further. Its conduction edge passes over up to as many empty levels that are spread over fewer than ten atoms.", "run_times": ["r²SCAN and HSE06 on the channel's crystal in our DFT code (4 atoms): 11 s on 16 vCPUs (Intel Xeon).", "melt, quench and vibrations of the glass with PET-MAD, 6 runs (112 atoms): 2,660 to 3,033 s each on 4 vCPUs (AMD EPYC).", "r²SCAN relaxation of the glass in our DFT code, 6 runs (112 atoms): 192 to 630 s each on 16 vCPUs (AMD EPYC, Intel Xeon).", "levels of the glass in our DFT code, once with HSE06 and twice with dielectric-dependent PBE0, 6 runs (112 atoms): 183 to 418 s each on 16 vCPUs (AMD EPYC, Intel Xeon).", "melt and quench of the insulator on the channel with PET-MAD, 10 runs (294 atoms): 1,154 to 3,158 s each on 16 vCPUs (AMD EPYC, Intel Xeon).", "r²SCAN relaxation of the stack in our DFT code, 10 runs (384 atoms): 391 to 942 s each on 16 vCPUs (AMD EPYC, Intel Xeon)."]}